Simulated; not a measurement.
{"formula": "Rb2HAsO4·6H2O", "space_group": "Cc", "property": "electric field gradients and quadrupole couplings", "method": {"name": "r²SCAN", "program": "dft", "known_error": "In our tests on 74 crystals, 83 quadrupole couplings of various elements lay typically 10% from the measured ones, and within 25% four times in five, though small ones can be far off."}, "notes": ["The gradients are for atoms at rest. Vzz is the tensor's principal value of largest size. A coupling is the size of eQVzz/h, for the isotope's tabulated quadrupole moment Q (Stone, IAEA, INDC(NDS)-0833, 2021). A site's number counts its element's sites in the structure's order.", "Our tests had no ²H. Where water or a CH₃, NH₃ or NH₄ group turns, a measured coupling is an average, and can be far smaller.", "The remaining notes are on the crystal's structure and ground state.", "The gap in r²SCAN is typically 20 to 30% too narrow, by our tests."], "caution": "Some of these results are doubtful; see the notes after them.", "structure": {"cell": {"a": 9.275, "b": 9.591, "c": 12.953, "beta": 93.89}, "sites": [["Rb", "4a", 0, 0.1207, 0], ["Rb", "4a", 0.1228, 0.2506, 0.7121], ["H", "4a", 0.0201, 0.0554, 0.2706], ["H", "4a", 0.1006, 0.2302, 0.4514], ["H", "4a", 0.157, 0.4767, 0.4509], ["H", "4a", 0.2029, 0.4685, 0.065], ["H", "4a", 0.2339, 0.1383, 0.4717], ["H", "4a", 0.274, 0.3098, 0.9438], ["H", "4a", 0.2808, 0.1346, 0.1567], ["H", "4a", 0.3068, 0.141, 0.3237], ["H", "4a", 0.335, 0.133, 0.0448], ["H", "4a", 0.3734, 0.1937, 0.8955], ["H", "4a", 0.3671, 0.4799, 0.256], ["H", "4a", 0.3993, 0.0659, 0.6388], ["H", "4a", 0.4302, 0.0414, 0.3695], ["As", "4a", 0.0857, 0.3421, 0.2422], ["O", "4a", 0.0362, 0.3767, 0.3627], ["O", "4a", 0.1425, 0.1614, 0.5003], ["O", "4a", 0.1499, 0.179, 0.234], ["O", "4a", 0.1919, 0.4648, 0.1969], ["O", "4a", 0.2299, 0.4702, -0.0074], ["O", "4a", 0.2792, 0.2108, 0.9239], ["O", "4a", 0.3592, 0.0994, 0.1155], ["O", "4a", 0.3861, 0.1331, 0.3774], ["O", "4a", 0.4262, 0.1631, 0.6606], ["O", "4a", 0.4639, 0.4749, 0.2913]], "relaxed_in": "r²SCAN", "starting_structure": "a guess, made by putting other elements into another crystal's structure, and relaxing or resizing it with learned potentials"}, "values": {"sites": {"Rb1": {"Vzz_1e21_V_per_m2": -2.76, "asymmetry": 0.42, "isotope": "87Rb", "quadrupole_coupling_size_MHz": 8.91, "highest_NQR_line_MHz": 4.58}, "Rb2": {"Vzz_1e21_V_per_m2": -3.2, "asymmetry": 0.39, "isotope": "87Rb", "quadrupole_coupling_size_MHz": 10.3, "highest_NQR_line_MHz": 5.3}, "H1": {"Vzz_1e21_V_per_m2": 3.45, "asymmetry": 0.12, "isotope": "2H", "quadrupole_coupling_size_MHz": 0.238, "highest_NQR_line_MHz": 0.186}, "H2": {"Vzz_1e21_V_per_m2": 3.62, "asymmetry": 0.14, "isotope": "2H", "quadrupole_coupling_size_MHz": 0.25, "highest_NQR_line_MHz": 0.196}, "H3": {"Vzz_1e21_V_per_m2": 3.48, "asymmetry": 0.11, "isotope": "2H", "quadrupole_coupling_size_MHz": 0.241, "highest_NQR_line_MHz": 0.187}, "H4": {"Vzz_1e21_V_per_m2": 3.12, "asymmetry": 0.11, "isotope": "2H", "quadrupole_coupling_size_MHz": 0.215, "highest_NQR_line_MHz": 0.168}, "H5": {"Vzz_1e21_V_per_m2": 3.74, "asymmetry": 0.13, "isotope": "2H", "quadrupole_coupling_size_MHz": 0.259, "highest_NQR_line_MHz": 0.202}, "H6": {"Vzz_1e21_V_per_m2": 3.13, "asymmetry": 0.09, "isotope": "2H", "quadrupole_coupling_size_MHz": 0.216, "highest_NQR_line_MHz": 0.167}, "H7": {"Vzz_1e21_V_per_m2": 3.0, "asymmetry": 0.15, "isotope": "2H", "quadrupole_coupling_size_MHz": 0.208, "highest_NQR_line_MHz": 0.163}, "H8": {"Vzz_1e21_V_per_m2": 3.44, "asymmetry": 0.12, "isotope": "2H", "quadrupole_coupling_size_MHz": 0.238, "highest_NQR_line_MHz": 0.185}, "H9": {"Vzz_1e21_V_per_m2": 3.33, "asymmetry": 0.13, "isotope": "2H", "quadrupole_coupling_size_MHz": 0.23, "highest_NQR_line_MHz": 0.18}, "H10": {"Vzz_1e21_V_per_m2": 3.22, "asymmetry": 0.09, "isotope": "2H", "quadrupole_coupling_size_MHz": 0.223, "highest_NQR_line_MHz": 0.172}, "H11": {"Vzz_1e21_V_per_m2": 3.37, "asymmetry": 0.13, "isotope": "2H", "quadrupole_coupling_size_MHz": 0.233, "highest_NQR_line_MHz": 0.183}, "H12": {"Vzz_1e21_V_per_m2": 2.69, "asymmetry": 0.12, "isotope": "2H", "quadrupole_coupling_size_MHz": 0.186, "highest_NQR_line_MHz": 0.145}, "H13": {"Vzz_1e21_V_per_m2": 3.53, "asymmetry": 0.11, "isotope": "2H", "quadrupole_coupling_size_MHz": 0.244, "highest_NQR_line_MHz": 0.19}, "As": {"Vzz_1e21_V_per_m2": 9.46, "asymmetry": 0.29, "Vzz_axis": "towards a neighbouring O", "isotope": "75As", "quadrupole_coupling_size_MHz": 71.1, "highest_NQR_line_MHz": 36.1}, "O1": {"Vzz_1e21_V_per_m2": 12.4, "asymmetry": 0.02, "isotope": "17O", "quadrupole_coupling_size_MHz": 7.66, "highest_NQR_line_MHz": 2.3}, "O2": {"Vzz_1e21_V_per_m2": -14.2, "asymmetry": 0.81, "isotope": "17O", "quadrupole_coupling_size_MHz": 8.79, "highest_NQR_line_MHz": 2.4}, "O3": {"Vzz_1e21_V_per_m2": 12.7, "asymmetry": 0.09, "isotope": "17O", "quadrupole_coupling_size_MHz": 7.85, "highest_NQR_line_MHz": 2.35}, "O4": {"Vzz_1e21_V_per_m2": 13.2, "asymmetry": 0.16, "isotope": "17O", "quadrupole_coupling_size_MHz": 8.17, "highest_NQR_line_MHz": 2.44}, "O5": {"Vzz_1e21_V_per_m2": -12.8, "asymmetry": 0.87, "isotope": "17O", "quadrupole_coupling_size_MHz": 7.9, "highest_NQR_line_MHz": 2.14}, "O6": {"Vzz_1e21_V_per_m2": -11.5, "asymmetry": 0.98, "isotope": "17O", "quadrupole_coupling_size_MHz": 7.13, "highest_NQR_line_MHz": 1.89}, "O7": {"Vzz_1e21_V_per_m2": -12.5, "asymmetry": 0.8, "isotope": "17O", "quadrupole_coupling_size_MHz": 7.74, "highest_NQR_line_MHz": 2.12}, "O8": {"Vzz_1e21_V_per_m2": -13.0, "asymmetry": 0.9, "isotope": "17O", "quadrupole_coupling_size_MHz": 8.05, "highest_NQR_line_MHz": 2.16}, "O9": {"Vzz_1e21_V_per_m2": -11.8, "asymmetry": 0.95, "isotope": "17O", "quadrupole_coupling_size_MHz": 7.32, "highest_NQR_line_MHz": 1.95}, "O10": {"Vzz_1e21_V_per_m2": -13.0, "asymmetry": 0.9, "isotope": "17O", "quadrupole_coupling_size_MHz": 8.06, "highest_NQR_line_MHz": 2.17}}}, "ground_state": {"method": "r²SCAN", "program": "dft", "energy_above_hull_meV_per_atom": 0, "magnetic_order": "none"}, "notes_on_the_results": {"notes": ["By Löwdin's projections, As's p orbital along the axis of Vzz holds 0.67 electrons, and the two across it 0.67 each on average. These counts move charge from anions to cations, so they compare only between sites with like neighbours, and to about 0.03 electron. In our tests an imbalance of under 0.2 electron followed the gradient poorly.", "Where the asymmetry is near 1, Vzz's sign and axis say little."]}, "run_times": {"this_property": ["r²SCAN single point with electric field gradients (52 atoms, 72 k-points): 26 s on 16 vCPUs (Intel Xeon).", "r²SCAN single point (52 atoms, 72 k-points): 38 s on 16 vCPUs (Intel Xeon).", "Together these used 17 vCPU-minutes."]}}